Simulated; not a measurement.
{"material": "amorphous Si₃₅Ti₇Te₅₈ oxide", "nominal_atomic_percent": {"O": 66.67, "Si": 11.67, "Te": 19.33, "Ti": 2.33}, "how_its_cells_were_made": "The learned potential PET-MAD-S 1.6 cooled 6 melts of about 100 atoms (starting temperature 3500 to 3900 K) at 77 to 85 K/ps, with its pressure corrected to DFT's, to 45% of their starting temperature, and then to 300 K in a few ps. VASP, in r²SCAN+rVV10 without spin, then relaxed each glass's atoms and volume at 0 K. Springs kept the hot anions from pairing. So fast a quench leaves more disorder than a real glass has, and the composition may really crystallise or unmix.", "cell": "Number 3 of 6. One cell's values scatter about the glass's.", "atoms_in_the_cell": {"O": 68, "Si": 12, "Te": 20, "Ti": 2}, "structure": {"method": "A learned potential's quench, last relaxed in r²SCAN+rVV10 by our DFT code.", "cubic_cell_side_angstrom": 11.405, "positions_angstrom": {"O": [[9.38, 10.44, 6.54], [2.26, 9.41, 0.78], [10.85, 0.91, 7.72], [7.05, 7.57, 9.67], [3.68, 8.68, 6.52], [4.45, 5.41, 7.55], [6.56, 3.58, 2.11], [2.9, 3.52, 10.67], [10.53, 6.49, 1.84], [3.88, 3.54, 5.52], [1.21, 2.58, 8.67], [3.65, 6.28, 5.08], [9.17, 4.01, 9.08], [7.83, 3.06, 4.25], [0.91, 8.54, 10.1], [0.53, 8.92, 2.77], [8.6, 6.27, 8.12], [7.92, 1.76, 6.7], [5.34, 11.29, 10.69], [10.56, 10.05, 8.85], [0.83, 2.19, 3.38], [1.16, 4.22, 1.68], [9.94, 0.82, 0.0], [5.78, 8.6, 4.75], [6.11, 5.1, 4.27], [0.75, 2.12, 11.35], [5.79, 3.07, 7.64], [2.73, 6.09, 0.27], [3.48, 0.96, 9.16], [1.01, 11.32, 10.26], [6.95, 8.64, 2.36], [1.8, 5.59, 9.2], [8.45, 0.19, 8.74], [5.94, 7.46, 7.25], [5.88, 0.43, 8.14], [8.38, 5.33, 2.9], [4.57, 10.26, 1.72], [10.16, 2.89, 1.77], [4.46, 7.96, 0.6], [4.55, 10.96, 5.58], [11.04, 8.66, 5.21], [8.69, 4.64, 6.31], [8.7, 8.48, 0.04], [9.89, 6.31, 10.48], [1.08, 6.56, 4.22], [10.87, 4.38, 3.78], [0.48, 11.2, 4.8], [8.02, 2.87, 11.33], [4.41, 1.04, 3.18], [7.65, 11.01, 1.06], [1.9, 4.84, 6.67], [10.15, 1.74, 4.93], [3.65, 4.92, 3.0], [6.82, 10.92, 3.91], [7.61, 5.29, 11.22], [5.29, 5.53, 0.87], [8.42, 8.86, 4.53], [3.23, 8.17, 2.92], [10.26, 0.27, 2.43], [1.75, 9.92, 8.14], [10.99, 5.76, 7.7], [3.04, 0.99, 0.52], [1.1, 2.07, 6.03], [4.48, 9.84, 8.62], [10.48, 3.37, 7.1], [10.93, 9.8, 0.51], [1.54, 7.38, 7.24], [4.7, 6.46, 9.85]], "Si": [[0.67, 9.98, 9.39], [9.79, 11.15, 7.94], [0.25, 2.28, 7.42], [0.08, 3.41, 2.56], [7.25, 4.31, 3.43], [1.19, 5.85, 7.74], [0.33, 1.4, 4.74], [7.02, 9.26, 3.86], [4.7, 11.34, 9.2], [3.6, 8.96, 1.56], [9.59, 4.92, 7.67], [4.3, 6.47, 11.4]], "Te": [[8.92, 1.28, 1.58], [0.63, 8.32, 0.8], [2.85, 8.37, 8.26], [7.22, 1.73, 8.45], [4.75, 0.66, 1.07], [1.51, 4.72, 11.09], [10.02, 10.18, 4.74], [5.54, 0.81, 4.62], [8.96, 7.66, 9.49], [2.46, 4.74, 4.7], [9.36, 4.44, 10.93], [4.78, 6.32, 3.53], [10.07, 6.13, 3.55], [5.48, 9.32, 6.59], [3.97, 3.61, 7.45], [1.46, 8.41, 4.36], [0.26, 0.28, 0.79], [6.14, 6.12, 8.53], [6.32, 3.93, 0.28], [7.1, 9.3, 0.53]], "Ti": [[2.1, 1.82, 10.17], [8.96, 2.9, 5.7]]}}, "density": {"method": "The volume that VASP's r²SCAN+rVV10 gave after the learned potential's quench.", "known_error": "It was 4% from the measured density (root mean square) in 45 oxide glasses and dense films.", "g_per_cm3": 4.56}, "thermal_conductivity": {"method": "Calculated by the harmonic theory of Allen and Feldman, in r²SCAN+rVV10 without spin, by our plane-wave PAW DFT code. That relaxed the cell's atoms again at its volume, to 0.003 eV/Å, and found its force constants by perturbation theory, at 500 eV and Γ. They were interpolated to 4×4×4 wavevectors, with the long-ranged forces of the Born charges. A mode's diffusivity sums its couplings to the others by the heat flux, and we gave that sum's delta function a Gaussian's standard deviation of 1.1 meV, which is four spacings of the lower half of the modes. The modes have Bose–Einstein statistics, and the structure is frozen at every temperature. Anharmonicity, the long free paths of sound waves, any electrons' heat and a film's interfaces are left out.", "known_error": "It usually reads low, and it failed its check on films. For about 55 bulk oxide glasses at room temperature, it gave a median 0.8 of the measured value, and 0.65 to 1.1 for eight in ten. About a quarter of those were measured as diffusivities, which we multiplied by our own heat capacities. For 19 oxide and nitride films the median was 0.8 too, but that range was 0.5 to 1.6, and it predicted the changes between one laboratory's films no better than assuming none. In–Zn and In–Ga–Zn oxides read 0.45 to 0.75, and no oxide of Hf or Zr could be checked. Other temperatures are nearly unchecked, and the cold values can be much lower still, as Si₃N₄'s was at 100 K.", "at_300_k_w_per_m_k": 0.521, "along_x_y_and_z_at_300_k_w_per_m_k": [0.543, 0.466, 0.554], "by_temperature_w_per_m_k": {"100 K": 0.293, "150 K": 0.382, "200 K": 0.443, "250 K": 0.488, "300 K": 0.521, "400 K": 0.566, "500 K": 0.593, "600 K": 0.61}}, "dielectric_response": {"method": "Perturbation theory in r²SCAN+rVV10 by our DFT code, on a shifted 2×2×2 mesh, with the ions' part from the harmonic modes at Γ. One soft mode can dominate that part in a cell.", "known_error": "These weren't themselves checked against measurements. In 356 oxide cells both constants were a median 2% above those of a method in VASP, whose static constant erred by about 25% against measured oxides. That one was 1.6 to 1.8 times too high for five of nine films with much La or Zr, and only 0.4 to 0.6 of the four highest measured constants, those of Nb₂O₅, SrTa₂O₆, LaLuO₃ and a bismuth borate.", "electronic_dielectric_constant": 3.74, "static_dielectric_constant": 12.8, "mean_born_charges_e": {"O": -2.02, "Si": 3.72, "Te": 4.18, "Ti": 4.68}}, "run_times": ["r²SCAN+rVV10 relaxation, perturbation theory with a field and Allen–Feldman sums in our DFT code (102 atoms): 476 s on 16 vCPUs (AMD EPYC)."]}